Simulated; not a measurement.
{"formula": "Na4Cd3(CO3)4(OH)2", "space_group": "P2_1/c", "property": "orbital make-up of the electronic states", "method": {"name": "r²SCAN+rVV10, with Löwdin's projections of the states", "program": "our DFT code", "known_error": "In our tests on 61 crystals, our DFT code and VASP agreed within 0.05 eV on a centre and 1 point on a share nine times in ten, but another choice of orbitals often changes a share by 10 to 60% of itself, and typically moves a centre by 0.1 eV, or by 0.3 for an early metal's d and 0.7 for a metal's p."}, "notes": ["Our DFT code projects the states on free atoms' orbitals, made orthogonal by Löwdin's method, and our own script averages over energy, so counts and shares are approximate.", "A shell's centre is the mean energy of the middle 80% of its filled states, over all its element's atoms, and its marks are the means around their 10% and 90% points. Its count includes its share of the bonds, so a formally empty shell has one too.", "What a shell has below the lowest energy that is counted, as in the 2s bands of N, O and F, is left out, so its count can be short.", "In our tests against measurement (in arXiv:1505.05245 and arXiv:2007.11150), r²SCAN put the d states of Zn and Cd 1.6 to 3.2 eV too high.", "Energies are from the valence-band top, and states are counted down to −12 eV, or −17 for Cd 4d. A shell may have gaps between its marks, so its centre is a mean and needn't be a level. Weight in a distant band can pull a mark far out, and the centre too.", "The shares of the highest filled and the lowest empty state are means over any states that are degenerate with them. Those within 0.3 eV can differ, since a flatter band nearby can outweigh that state.", "The remaining notes are on the crystal's structure and ground state.", "The gap in r²SCAN+rVV10 is typically 20 to 30% too narrow, by our tests."], "caution": "Some of these results are doubtful; see the notes after them.", "structure": {"cell": {"a": 9.293, "b": 3.39, "c": 19.041, "beta": 99.18}, "sites": [["Na", "4e", 0.3544, 0.2479, 0.9503], ["Na", "4e", 0.4606, 0.0519, 0.1729], ["Cd", "2a", 0, 0, 0], ["Cd", "4e", 0.0837, 0.0551, 0.6806], ["H", "4e", 0.1187, 0.5278, 0.38], ["C", "4e", 0.2689, 0.5815, 0.8045], ["C", "4e", 0.2881, 0.6102, 0.0672], ["O", "4e", 0.0199, 0.0482, 0.8871], ["O", "4e", 0.1365, 0.5597, 0.7662], ["O", "4e", 0.1776, 0.5054, 0.0197], ["O", "4e", 0.2838, 0.7501, 0.8655], ["O", "4e", 0.2884, 0.5478, 0.1338], ["O", "4e", 0.3755, 0.0627, 0.2797], ["O", "4e", 0.3977, 0.7255, 0.5464]], "relaxed_in": "r²SCAN+rVV10", "starting_structure": "a calculated one from the Materials Project"}, "values": {"filled_shells": {"Cd 4d": {"electrons_per_atom": 10.0, "centre_eV": -6.38, "lower_mark_eV": -7.4, "upper_mark_eV": -4.6}, "H 1s": {"electrons_per_atom": 0.3, "centre_eV": -6.01, "lower_mark_eV": -7.7, "upper_mark_eV": -3.7}, "C 2p": {"electrons_per_atom": 1.4, "centre_eV": -6.08, "lower_mark_eV": -7.3, "upper_mark_eV": -5.0}, "O 2p": {"electrons_per_atom": 4.9, "centre_eV": -3.24, "lower_mark_eV": -7.4, "upper_mark_eV": -0.6}}, "shares_within_0.3_eV_of_the_valence_band_top_percent": {"O 2p": 95, "Cd 4d": 3, "the rest": 1}, "shares_within_0.3_eV_of_the_conduction_band_bottom_percent": {"O 2p": 9, "H 1s": 2, "C 2p": 1, "the rest": 88}, "shares_of_the_highest_filled_state_percent": {"O 2p": 95, "Cd 4d": 4, "the rest": 1}, "shares_of_the_lowest_empty_state_percent": {"O 2p": 6, "H 1s": 2, "C 2p": 1, "the rest": 91}}, "ground_state": {"method": "r²SCAN+rVV10", "program": "our DFT code", "energy_above_hull_meV_per_atom": 0, "magnetic_order": "none"}, "notes_on_the_results": {"notes": ["The rest of the states lies in shells that aren't named, such as most elements' outer s, or in no orbital, as between the atoms. At the conduction-band bottom it is so large that the named shells are a poor description. Most metals' empty p shells aren't projected on, so their neighbours' counts and shares take in part of that weight."]}, "run_times": {"this_property": ["Our DFT code, r²SCAN+rVV10 single point with density of states (54 atoms, 72 k-points, 288-point k-mesh for the density of states): 1.9 min on 16 vCPUs (AMD EPYC)."]}}